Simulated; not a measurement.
{"series": "Ions by the loss of OH from SiCl(OH)ₙ, in the gas", "what_changes": "the number of OH ligands, n", "about": "These values are gathered from the members' own records, and the series may have further members that aren't given here. A pair of members is compared in the methods that have both. The methods disagree on it if two put it in opposite orders, each by more than any stated margin, and it's otherwise too close to tell if one is within that margin. Signs are counted likewise. A percentage is null where the mean size is within the margin. Agreement between methods doesn't show that they're right.", "quantities": [{"quantity": "the threshold at 0 K of dissociative attachment, with the electron on what is lost, in eV", "methods_and_checks": ["A threshold is the least energy that an electron has to bring for the parts at rest, with no barrier or resonance calculated, and a negative one means that the step gives out energy. Single points in PySCF, in a triple-zeta basis with diffuse functions (quadruple zeta for CCSD(T)), on ωB97X-D3(BJ) structures, with a shared spin–orbit shift and, unless the value is vertical, zero-point energy. A member may never have been made. Each ion has the lowest form that any start reached. Other isomers weren't searched for, and may lie lower. Thresholds of attachment aren't checked against measurements."], "members": [{"member": "e⁻ + SiCl(OH) → SiCl + OH⁻", "ωB97M-V": 3.67, "PBE0-D3(BJ)": 3.55, "r²SCAN-D4": 3.54, "B2GP-PLYP-D3(BJ)": 3.52, "CCSD(T)": 3.53}, {"member": "e⁻ + SiCl(OH)2 → SiCl(OH) + OH⁻", "ωB97M-V": 1.55, "PBE0-D3(BJ)": 1.89, "r²SCAN-D4": 2.03, "B2GP-PLYP-D3(BJ)": 1.71, "CCSD(T)": 1.65}, {"member": "e⁻ + SiCl(OH)3 → SiCl(OH)2 + OH⁻", "ωB97M-V": 4.09, "PBE0-D3(BJ)": 3.94, "r²SCAN-D4": 3.89, "B2GP-PLYP-D3(BJ)": 3.97, "CCSD(T)": 4.04}], "agreement": {"margin": 0.05, "all methods": {"on_each_member's_sign": {"agree": 3, "disagree": 0}, "on_each_pair's_order": {"agree": 3, "disagree": 0}}, "PBE0-D3(BJ) against ωB97M-V": {"on_each_member's_sign": {"agree": 3, "disagree": 0}, "on_each_pair's_order": {"agree": 3, "disagree": 0}, "mean_difference": 0.0233, "mean_absolute_difference_as_percent_of_the_mean_size": 6.6, "mean_absolute_difference_in_changes_between_members_as_percent_of_their_mean_size": 19.3}, "r²SCAN-D4 against ωB97M-V": {"on_each_member's_sign": {"agree": 3, "disagree": 0}, "on_each_pair's_order": {"agree": 3, "disagree": 0}, "mean_difference": 0.05, "mean_absolute_difference_as_percent_of_the_mean_size": 8.7, "mean_absolute_difference_in_changes_between_members_as_percent_of_their_mean_size": 26.8}, "B2GP-PLYP-D3(BJ) against ωB97M-V": {"on_each_member's_sign": {"agree": 3, "disagree": 0}, "on_each_pair's_order": {"agree": 3, "disagree": 0}, "mean_difference": -0.0367, "mean_absolute_difference_as_percent_of_the_mean_size": 4.6, "mean_absolute_difference_in_changes_between_members_as_percent_of_their_mean_size": 12.2}, "CCSD(T) against ωB97M-V": {"on_each_member's_sign": {"agree": 3, "disagree": 0}, "on_each_pair's_order": {"agree": 3, "disagree": 0}, "mean_difference": -0.03, "mean_absolute_difference_as_percent_of_the_mean_size": 3.1, "mean_absolute_difference_in_changes_between_members_as_percent_of_their_mean_size": 9.4}}}, {"quantity": "the threshold at 0 K of dissociative ionisation, in eV", "methods_and_checks": ["A threshold is the least energy that an electron has to bring for the parts at rest, with no barrier or resonance calculated, and a negative one means that the step gives out energy. Single points in PySCF, in a triple-zeta basis with diffuse functions (quadruple zeta for CCSD(T)), on ωB97X-D3(BJ) structures, with a shared spin–orbit shift and, unless the value is vertical, zero-point energy. A member may never have been made. Each ion has the lowest form that any start reached. Other isomers weren't searched for, and may lie lower. The check that follows covers only the members that are marked as within it. On 16 measured thresholds of dissociative ionisation (of halomethanes, three hydrides and three carbonyls), ωB97M-V is off by a mean of 0.25 eV (2.1%), which passes the limit of 3% that was set beforehand, as do its trends."], "members": [{"member": "e⁻ + SiCl(OH) → SiCl⁺ + OH + 2 e⁻", "ωB97M-V": 12.49, "PBE0-D3(BJ)": 12.57, "r²SCAN-D4": 12.63, "B2GP-PLYP-D3(BJ)": 12.54, "CCSD(T)": 12.61}, {"member": "e⁻ + SiCl(OH)2 → SiCl(OH)⁺ + OH + 2 e⁻", "ωB97M-V": 12.7, "PBE0-D3(BJ)": 12.74, "r²SCAN-D4": 12.77, "B2GP-PLYP-D3(BJ)": 12.76, "CCSD(T)": 12.87}, {"member": "e⁻ + SiCl(OH)3 → SiCl(OH)2⁺ + OH + 2 e⁻", "ωB97M-V": 12.82, "PBE0-D3(BJ)": 12.76, "r²SCAN-D4": 12.78, "B2GP-PLYP-D3(BJ)": 12.81, "CCSD(T)": 12.94}], "agreement": {"margin": 0.05, "all methods": {"on_each_member's_sign": {"agree": 3, "disagree": 0}, "on_each_pair's_order": {"agree": 2, "disagree": 0, "too_close_to_tell": 1}}, "PBE0-D3(BJ) against ωB97M-V": {"on_each_member's_sign": {"agree": 3, "disagree": 0}, "on_each_pair's_order": {"agree": 2, "disagree": 0, "too_close_to_tell": 1}, "mean_difference": 0.02, "mean_absolute_difference_as_percent_of_the_mean_size": 0.5, "mean_absolute_difference_in_changes_between_members_as_percent_of_their_mean_size": 42.4}, "r²SCAN-D4 against ωB97M-V": {"on_each_member's_sign": {"agree": 3, "disagree": 0}, "on_each_pair's_order": {"agree": 2, "disagree": 0, "too_close_to_tell": 1}, "mean_difference": 0.0567, "mean_absolute_difference_as_percent_of_the_mean_size": 0.7, "mean_absolute_difference_in_changes_between_members_as_percent_of_their_mean_size": 54.5}, "B2GP-PLYP-D3(BJ) against ωB97M-V": {"on_each_member's_sign": {"agree": 3, "disagree": 0}, "on_each_pair's_order": {"agree": 2, "disagree": 0, "too_close_to_tell": 1}, "mean_difference": 0.0333, "mean_absolute_difference_as_percent_of_the_mean_size": 0.3, "mean_absolute_difference_in_changes_between_members_as_percent_of_their_mean_size": 21.2}, "CCSD(T) against ωB97M-V": {"on_each_member's_sign": {"agree": 3, "disagree": 0}, "on_each_pair's_order": {"agree": 3, "disagree": 0}, "mean_difference": 0.137, "mean_absolute_difference_as_percent_of_the_mean_size": 1.1, "mean_absolute_difference_in_changes_between_members_as_percent_of_their_mean_size": 15.2}}}, {"quantity": "the threshold at 0 K of dissociative attachment, with the electron on what remains, in eV", "methods_and_checks": ["A threshold is the least energy that an electron has to bring for the parts at rest, with no barrier or resonance calculated, and a negative one means that the step gives out energy. Single points in PySCF, in a triple-zeta basis with diffuse functions (quadruple zeta for CCSD(T)), on ωB97X-D3(BJ) structures, with a shared spin–orbit shift and, unless the value is vertical, zero-point energy. A member may never have been made. Each ion has the lowest form that any start reached. Other isomers weren't searched for, and may lie lower. Thresholds of attachment aren't checked against measurements."], "members": [{"member": "e⁻ + SiCl(OH) → SiCl⁻ + OH", "ωB97M-V": 4.26, "PBE0-D3(BJ)": 3.82, "r²SCAN-D4": 3.78, "B2GP-PLYP-D3(BJ)": 4.1, "CCSD(T)": 4.08}, {"member": "e⁻ + SiCl(OH)2 → SiCl(OH)⁻ + OH", "ωB97M-V": 2.93, "PBE0-D3(BJ)": 2.93, "r²SCAN-D4": 3.05, "B2GP-PLYP-D3(BJ)": 3.05, "CCSD(T)": 3.02}, {"member": "e⁻ + SiCl(OH)3 → SiCl(OH)2⁻ + OH", "ωB97M-V": 3.64, "PBE0-D3(BJ)": 3.62, "r²SCAN-D4": 3.72, "B2GP-PLYP-D3(BJ)": 3.75, "CCSD(T)": 3.77}], "agreement": {"margin": 0.05, "all methods": {"on_each_member's_sign": {"agree": 3, "disagree": 0}, "on_each_pair's_order": {"agree": 3, "disagree": 0}}, "PBE0-D3(BJ) against ωB97M-V": {"on_each_member's_sign": {"agree": 3, "disagree": 0}, "on_each_pair's_order": {"agree": 3, "disagree": 0}, "mean_difference": -0.153, "mean_absolute_difference_as_percent_of_the_mean_size": 4.2, "mean_absolute_difference_in_changes_between_members_as_percent_of_their_mean_size": 33.1}, "r²SCAN-D4 against ωB97M-V": {"on_each_member's_sign": {"agree": 3, "disagree": 0}, "on_each_pair's_order": {"agree": 3, "disagree": 0}, "mean_difference": -0.0933, "mean_absolute_difference_as_percent_of_the_mean_size": 6.3, "mean_absolute_difference_in_changes_between_members_as_percent_of_their_mean_size": 45.1}, "B2GP-PLYP-D3(BJ) against ωB97M-V": {"on_each_member's_sign": {"agree": 3, "disagree": 0}, "on_each_pair's_order": {"agree": 3, "disagree": 0}, "mean_difference": 0.0233, "mean_absolute_difference_as_percent_of_the_mean_size": 3.6, "mean_absolute_difference_in_changes_between_members_as_percent_of_their_mean_size": 21.1}, "CCSD(T) against ωB97M-V": {"on_each_member's_sign": {"agree": 3, "disagree": 0}, "on_each_pair's_order": {"agree": 3, "disagree": 0}, "mean_difference": 0.0133, "mean_absolute_difference_as_percent_of_the_mean_size": 3.7, "mean_absolute_difference_in_changes_between_members_as_percent_of_their_mean_size": 23.3}}}]}